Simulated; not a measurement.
{"formula": "Ca4Ni3C4N", "space_group": "C2/m", "property": "plasma frequency and Fermi velocity", "method": {"name": "r²SCAN", "program": "The DFT code and BoltzTraP2 26.3.1", "known_error": "In our tests on 28 metals, its plasma frequencies missed the measured ones by 13% in the median and were mostly too high, most of all in the magnets Fe and FeSn, at 1.7 and 2.6 times the measured."}, "notes": ["BoltzTraP2 interpolated the bands from 3493 irreducible k-points. The sums over the Fermi surface are at 300 K, without spin–orbit coupling. The plasma frequency is Drude's, unscreened. All electrons are taken to have one mean free path λ, which isn't calculated. Correlations that make electrons heavier are left out.", "These are the figures of the magnetic order that is given, and can change much with that order."], "caution": "The crystal's structure or ground state is in some doubt; see the notes after the results.", "structure": {"cell": {"a": 10.985, "b": 3.724, "c": 9.769, "beta": 113.02}, "sites": [["Ca", "4i", 0.1003, 0, 0.4014], ["Ca", "4i", 0.2603, 0, 0.8383], ["Ni", "2a", 0, 0, 0], ["Ni", "4i", 0.4561, 0, 0.1598], ["C", "4i", 0.3269, 0, 0.386], ["C", "4i", 0.3964, 0, 0.3049], ["N", "2b", 0, 0.5, 0]], "relaxed_in": "r²SCAN", "starting_structure": "a calculated one, made by putting other elements into a structure from the Materials Project or the Crystallography Open Database and relaxing it with the learned potential PET-OMat"}, "values": {"plasma_frequency_eV": 1.56, "rms_fermi_velocity_1e5_m_per_s": 2.27, "resistivity_times_mean_free_path_1e-16_ohm_m2": 51.6, "lowest_plasma_frequency_eV": 1.09, "highest_plasma_frequency_eV": 2.06, "resistivity_times_mean_free_path_along_best_axis_1e-16_ohm_m2": 31.6, "resistivity_times_mean_free_path_along_worst_axis_1e-16_ohm_m2": 86.6}, "ground_state": {"method": "r²SCAN", "program": "dft", "energy_above_hull_meV_per_atom": 53, "magnetic_order": "antiferromagnetic", "kind_of_order_is_decided_in_this_method": false}, "notes_on_the_results": {"notes": ["The plasma frequency is 2.06 eV at 14° from [10−1], 1.35 at 7° from [101] and 1.09 along b, with a root mean square of 1.56. On their own k-mesh, these sums have 0.28 states per eV and atom at the Fermi level.", "The resistivity times λ is 31.6 × 10⁻¹⁶ Ω m² at 13° from [10−1], 67.0 at 6° from [101] and 86.6 along b, with a harmonic mean of 51.6.", "The remaining notes are on the crystal's structure and ground state.", "The magnetic order is undecided, since the lowest states are too close to rank with confidence. DFT often gives a metal weak moments that the real one lacks, so this one's may not be real."]}, "run_times": {"this_property": ["r²SCAN single point with band energies, 18 runs (24 atoms, 375 k-points, spin-polarised): from 89 s (bands at 74 k-points) to 2.7 min (bands at 437 k-points) on 16 vCPUs (AMD EPYC), summing to 42 min.", "BoltzTraP2, band interpolation and Boltzmann transport, 4 runs (24 atoms, 20 bands): from 5 s (74 irreducible k-points) to 12 s (1,130 irreducible k-points) on 4 vCPUs (AMD EPYC), summing to 27 s.", "BoltzTraP2, band interpolation and Boltzmann transport (24 atoms, 20 bands, 3,493 irreducible k-points): 37 s on 32 vCPUs (AMD EPYC).", "Together these used 12 vCPU-hours."]}}